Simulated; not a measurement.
{"formula": "Sc3CSeF", "space_group": "P2_1/m", "property": "plasma frequency and Fermi velocity", "method": {"name": "r²SCAN", "program": "The DFT code and BoltzTraP2 26.3.1", "known_error": "In our tests on 28 metals, its plasma frequencies missed the measured ones by 13% in the median and were mostly too high, most of all in the magnets Fe and FeSn, at 1.7 and 2.6 times the measured."}, "notes": ["BoltzTraP2 interpolated the bands from 296 irreducible k-points. The sums over the Fermi surface are at 300 K, without spin–orbit coupling. The plasma frequency is Drude's, unscreened. All electrons are taken to have one mean free path λ, which isn't calculated. Correlations that make electrons heavier are left out."], "caution": "The crystal's structure or ground state is in some doubt; see the notes after the results.", "structure": {"cell": {"a": 7.287, "b": 3.471, "c": 7.812, "beta": 99.72}, "sites": [["Sc", "2e", 0.0686, 0.25, 0.3569], ["Sc", "2e", 0.2105, 0.25, 0.946], ["Sc", "2e", 0.6456, 0.25, 0.3521], ["C", "2e", 0.15, 0.25, 0.656], ["Se", "2e", 0.6583, 0.25, 0.7054], ["F", "2e", 0.623, 0.25, 0.0763]], "relaxed_in": "r²SCAN", "starting_structure": "a calculated one from the Alexandria database"}, "values": {"plasma_frequency_eV": 2.52, "rms_fermi_velocity_1e5_m_per_s": 2.85, "resistivity_times_mean_free_path_1e-16_ohm_m2": 23.5, "lowest_plasma_frequency_eV": 1.38, "highest_plasma_frequency_eV": 3.51, "resistivity_times_mean_free_path_along_best_axis_1e-16_ohm_m2": 12.6, "resistivity_times_mean_free_path_along_worst_axis_1e-16_ohm_m2": 62.7}, "ground_state": {"method": "r²SCAN", "program": "dft", "energy_above_hull_meV_per_atom": 60, "magnetic_order": "none", "kind_of_order_is_decided_in_this_method": false}, "notes_on_the_results": {"notes": ["The plasma frequency is 3.51 eV along b, 2.19 at 6° from a and 1.38 at 6° from the normal to the ab plane, with a root mean square of 2.52. On their own k-mesh, these sums have 0.49 states per eV and atom at the Fermi level.", "The resistivity times λ is 12.6 × 10⁻¹⁶ Ω m² along b, 30.7 at 10° from a and 62.7 at 10° from the normal to the ab plane, with a harmonic mean of 23.5.", "The remaining notes are on the crystal's structure and ground state.", "The magnetic order is undecided, since the lowest states are too close to rank with confidence."]}, "run_times": {"this_property": ["r²SCAN single point with band energies, 3 runs (12 atoms, 240 k-points): from 14 s (bands at 296 k-points) to 17 s (bands at 320 k-points) on 16 vCPUs (AMD EPYC), summing to 47 s.", "BoltzTraP2, band interpolation and Boltzmann transport, 2 runs (12 atoms, 6 bands): 3 s (110 irreducible k-points) and 3 s (296 irreducible k-points) on 4 vCPUs (AMD EPYC).", "Together these used 13 vCPU-minutes."]}}